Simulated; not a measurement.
{"formula": "Ag2BO2F", "space_group": "Cmcm", "property": "orbital make-up of the electronic states", "method": {"name": "r²SCAN, with Löwdin's projections of the states", "program": "our DFT code", "known_error": "In our tests on 61 crystals, our DFT code and VASP agreed within 0.05 eV on a centre and 1 point on a share nine times in ten, but another choice of orbitals often changes a share by 10 to 60% of itself, and typically moves a centre by 0.1 eV, or by 0.3 for an early metal's d and 0.7 for a metal's p."}, "notes": ["Our DFT code projects the states on free atoms' orbitals, made orthogonal by Löwdin's method, and our own script averages over energy, so counts and shares are approximate.", "A shell's centre is the mean energy of the middle 80% of its filled states, over all its element's atoms, and its marks are the means around their 10% and 90% points. Its count includes its share of the bonds, so a formally empty shell has one too.", "What a shell has below the lowest energy that is counted, as in the 2s bands of N, O and F, is left out, so its count can be short.", "Energies are from the valence-band top, and states are counted down to −12 eV. A shell may have gaps between its marks, so its centre is a mean and needn't be a level. Weight in a distant band can pull a mark far out, and the centre too.", "The shares of the highest filled and the lowest empty state are means over any states that are degenerate with them. Those within 0.3 eV can differ, since a flatter band nearby can outweigh that state.", "The remaining notes are on the crystal's structure and ground state.", "r²SCAN puts Cu's and Ag's filled d levels too high, so such a compound's gap is typically 0.8 to 1.5 eV too narrow, and can close."], "caution": "Some of these results are doubtful; see the notes after them.", "structure": {"cell": {"a": 10.255, "b": 6.359, "c": 5.528}, "sites": [["Ag", "8g", 0.2227, 0.0675, 0.25], ["B", "4c", 0, 0.6891, 0.25], ["O", "8g", 0.1177, 0.7819, 0.25], ["F", "4c", 0, 0.4713, 0.25]], "relaxed_in": "r²SCAN", "starting_structure": "a calculated one from the Alexandria database"}, "values": {"filled_shells": {"Ag 4d": {"electrons_per_atom": 9.8, "centre_eV": -2.77, "lower_mark_eV": -4.5, "upper_mark_eV": -1.4}, "B 2p": {"electrons_per_atom": 1.0, "centre_eV": -5.93, "lower_mark_eV": -7.4, "upper_mark_eV": -2.3}, "O 2p": {"electrons_per_atom": 5.0, "centre_eV": -4.29, "lower_mark_eV": -7.4, "upper_mark_eV": -1.2}, "F 2p": {"electrons_per_atom": 5.5, "centre_eV": -5.87, "lower_mark_eV": -8.4, "upper_mark_eV": -3.7}}, "shares_within_0.3_eV_of_the_valence_band_top_percent": {"Ag 4d": 53, "O 2p": 36, "F 2p": 2, "B 2p": 1, "the rest": 9}, "shares_within_0.3_eV_of_the_conduction_band_bottom_percent": {"Ag 4d": 20, "O 2p": 9, "the rest": 71}, "shares_of_the_highest_filled_state_percent": {"Ag 4d": 51, "O 2p": 37, "B 2p": 1, "F 2p": 1, "the rest": 9}, "shares_of_the_lowest_empty_state_percent": {"Ag 4d": 22, "O 2p": 7, "the rest": 71}}, "ground_state": {"method": "r²SCAN", "program": "our DFT code", "energy_above_hull_meV_per_atom": 89, "magnetic_order": "none"}, "notes_on_the_results": {"notes": ["The rest of the states lies in shells that aren't named, such as most elements' outer s, or in no orbital, as between the atoms. At the conduction-band bottom it is so large that the named shells are a poor description. Most metals' empty p shells aren't projected on, so their neighbours' counts and shares take in part of that weight."]}, "run_times": {"this_property": ["Our DFT code, r²SCAN single point with density of states (12 atoms, 5×5×5 k-mesh, 10×10×10 k-mesh for the density of states): 21 s on 16 vCPUs (AMD EPYC)."]}}